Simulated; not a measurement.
{"formula": "V2RhIr3", "space_group": "Cmmm", "property": "magnetic ground state among collinear orders", "method": {"name": "r²SCAN", "program": "dft", "known_error": "On metals of V to Ni other than oxides and halides in our tests, it told rightly whether a magnet has a net moment or is an antiferromagnet in 82 of 96, made strong magnets' net moments 14% too large on average, and gave moments to 13 of 22 that have no magnetic order. Its competing phases and elements may have used any of our builds. Put on one zero, their energies agreed within 0.13 meV per atom in nine of ten, but about one magnetic run in fifty ended in another state."}, "notes": ["The moments are spins alone, and a site's is that within a sphere whose radius is about 0.4 of its atom's shortest bond.", "A label such as Ir1 counts that element's sites, in the structure's order.", "The values with spin–orbit coupling rest on a further run, with no atom moved and the spins started along c. All the others leave it out.", "The polarisation is averaged over about 0.1 eV.", "Moments that are too large can reverse the polarisation's sign, as they do in iron.", "In our tests r²SCAN made most magnetic metals' net moments too large, a few by over half. A weak moment can be several times too large, and even a large one may not be real."], "caution": "Some of these results are doubtful; see the notes after them.", "values": {"magnetic_order": "ferromagnetic", "kind_of_order_is_decided_in_this_method": true, "net_moment_μB_per_formula_unit": 0.84, "magnetisation_T": 0.12, "site_moments_μB": {"V": 0.55, "Rh": -0.13, "Ir1": -0.09, "Ir2": -0.07}, "spin_polarisation_at_fermi_level_percent": 34, "with_spin_orbit": {"sizes_of_spin_moments_μB": {"V": 0.52}, "net_spin_moment_μB_per_formula_unit": 0.79}, "without_it_on_the_same_k_points": {"sizes_of_spin_moments_μB": {"V": 0.54}, "net_spin_moment_μB_per_formula_unit": 0.83}, "list_of_orders": [{"order": "parallel spins", "energy_meV_per_magnetic_atom": 0}, {"order": "spins opposed in none of the V–V pairs at 2.80 Å and 2/3 at 3.72 Å", "energy_meV_per_magnetic_atom": 5.3}, {"order": "spins opposed in half of the V–V pairs at 2.80 Å and all at 3.72 Å (0.4 μB on V)", "energy_meV_per_magnetic_atom": 14.9}, {"order": "spins opposed in none of the V–V pairs at 2.80 Å and 1/3 at 3.72 Å (0.4 μB on V)", "energy_meV_per_magnetic_atom": 16.8}]}, "structure": {"cell": {"a": 3.832, "b": 11.553, "c": 3.721}, "sites": [["V", "4i", 0, 0.3386, 0], ["Rh", "2a", 0, 0, 0], ["Ir", "2c", 0.5, 0, 0.5], ["Ir", "4j", 0, 0.1675, 0.5]], "relaxed_in": "r²SCAN", "starting_structure": "a calculated one from the Alexandria database"}, "ground_state": {"method": "r²SCAN", "program": "dft", "energy_above_hull_meV_per_atom": 25}, "notes_on_the_results": {"notes": ["By their coarse meshes of k-points, the list's energies can be several meV off.", "This is the lowest state found from 13 collinear starts. The list's distances and energies, per V, are from rougher runs with fewer k-points, on the structure relaxed from parallel spins. With the two compared states relaxed and with the full k-points, the best other state lies 4.5 meV per V higher. The list leaves out further states, from +17.9 up."]}}